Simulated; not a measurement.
{"formula": "Cu2HgGeSeS3", "space_group": "Cm", "property": "point defect", "of": {"defect": "Hg vacancy"}, "method": {"name": "HSE06 supercell at one k-point, with the atoms held where r²SCAN left them after a search in PBEsol, and corrected for its size", "program": "VASP 6.6.1, with our DFT code for the band gap and the permittivities, our DFT code for the step to the valence-band top, and pydefect 0.10.1 for the correction", "known_error": "This sort of defect wasn't checked systematically, but donors' levels deeper than 0.1 eV were 0.3 eV from measured ones on average, and anion vacancies' 0.5 eV. Any check of this hybrid's levels against measurement, here or in the notes, used r²SCAN's step from the supercell's highest filled level to the valence-band top. None was repeated with the hybrid's own step, which is used here. That step is calculated in our DFT code, and is taken to be the same in VASP."}, "notes": ["Charges from +2 to −2 were calculated, in a supercell of 48 atoms whose images lie 10.3 Å apart. There, at one mean-value k-point, away from Γ, VASP relaxed 26 defect structures with PBEsol, and then, with r²SCAN, the best at each charge that the defect held. A relaxation stops, often at its first step in the second functional, once it is predicted to gain under 4 meV more in the first or 8 meV in the second, and that gain is counted. One that runs out of steps may have up to 50 meV left. The size correction (after Kumagai and Oba) uses a static permittivity of 12.9 to 16.3 by axis, from our DFT code's perturbation theory with r²SCAN. That functional gives this crystal a direct gap of only 0.24 eV, so the permittivity is a rough one, from a coarse k-mesh that avoids the points of high symmetry.", "At a charge of 0 or above, the vacancy's holes can bond the anions around it in many ways. So further starting structures brought those anions together, or moved one towards the empty site. The most promising new structures, if any, were also relaxed in r²SCAN, and count where it finds them clearly lower. A still lower one isn't ruled out.", "The remaining notes are on the crystal's structure and ground state.", "r²SCAN puts Cu's and Ag's filled d levels too high, so such a compound's gap is typically 0.6 to 1.1 eV too narrow, and can close."], "caution": "Some of these results are doubtful; see the notes after them.", "structure": {"cell": {"a": 7.894, "b": 7.877, "c": 6.596, "beta": 126.21}, "sites": [["Cu", "4b", 0, 0.2351, 0], ["Hg", "2a", 0.4911, 0, 0.4839], ["Ge", "2a", 0.9815, 0, 0.4806], ["Se", "2a", 0.3548, 0, 0.7649], ["S", "2a", 0.8938, 0, 0.7505], ["S", "4b", 0.3546, 0.2751, 0.2156]], "relaxed_in": "r²SCAN", "starting_structure": "a calculated one from the Open Quantum Materials Database"}, "values": {"host_band_gap_eV": 0.94, "stable_charges": [0, -1, -2], "further_charges_may_be_stable": true, "transition_levels": [{"charges": "0/-1", "above_valence_band_eV": null, "below_conduction_band_eV": null}, {"charges": "-1/-2", "above_valence_band_eV": null, "below_conduction_band_eV": null}]}, "ground_state": {"method": "r²SCAN", "program": "our DFT code", "energy_above_hull_meV_per_atom": 24, "magnetic_order": "none"}, "notes_on_the_results": {"notes": ["VASP then ran HSE06 on three of the defect's structures and on the perfect cell, with the atoms held. Those are the states that were stable in r²SCAN or might become so, and the hybrid hasn't tested any other charge. The valence-band top is the perfect cell's highest level, moved by HSE06's own step from its k-point to the true top, and the gap of 0.9 eV is HSE06's by our DFT code. These values leave out spin–orbit coupling, which hardly changes the ground state's gap. The step from the perfect cell's highest filled level to the valence-band top is 0.24 eV, by two HSE06 runs in our DFT code on r²SCAN's structures: the perfect supercell at its one k-point, and the crystal's own cell on a k-mesh. Having only one k-point shifts that level, usually downwards through the exact exchange, and counting the step from it cancels that error.", "A carrier is widely spread in the hybrid. In so small a cell its exchange with itself and the size correction then make its level too deep, so that isn't settled. In our tests such acceptors came out 0.15 to 0.35 eV deeper than measured.", "As the Fermi level rises through the gap, the defect's charge goes from 0 to −1, then −2. (0/−1) isn't settled: at a charge of 0, a further hole may well be held like the one before it, but this method can't show by how much. (−1/−2) isn't settled, and came out 0.29 eV above the valence-band top and 0.66 eV below the conduction-band bottom. It isn't known whether the defect can turn positive.", "Counting from the valence-band top, the study from r²SCAN's energies, in the same gap, has (0/−1) at 0.14 eV; (−1/−2) shallow, about 0.17 eV from the valence-band top by a hydrogen-like model.", "At a charge of −2, its 3 nearest S (at first 2.57 to 2.60 Å away) move about 0.15 Å inwards, and its nearest Se (at first 2.64 Å away) moves about 0.3 Å inwards. At a charge of −1, with one unpaired electron and 44% of the atoms' spin on one Se, five Cu and one S, its 3 nearest S (at first 2.57 to 2.60 Å away) move about 0.15 Å inwards, and its nearest Se (at first 2.64 Å away) moves about 0.25 Å inwards.", "At a charge of −1 a carrier has a wide orbital, which in so small a cell gains up to 0.13 eV too much by exchange with itself, so it may be bound that much less.", "These further numbers aren't settled. By HSE06's own states, at 0, −1 and −2, (0/−1) lies 0.13 eV inside the valence band. The energy of so spread a hole depends on the cell. At its one k-point, the perfect crystal's highest filled level lies 0.24 eV below the valence-band top, and the hole gains up to 0.13 eV by exchange with itself."]}, "run_times": {"this_property": ["Our DFT code, r²SCAN single point (8 atoms, 60 k-points): 10 s on 4 vCPUs (AMD EPYC).", "Our DFT code, HSE06 single point with band energies, 2 runs (8 atoms, 100 k-points): 84 s (bands at 3 k-points) and 1.8 min (bands at 5 k-points) on 16 vCPUs (AMD EPYC).", "Our DFT code, HSE06 single point (8 atoms, 100 k-points): 56 s on 16 vCPUs (AMD EPYC).", "Our DFT code, r²SCAN single point with band energies (8 atoms, 128 k-points, bands at 4 k-points): 15 s on 4 vCPUs (AMD EPYC).", "Our DFT code, r²SCAN DFPT permittivity and Born charges with their ground state (8 atoms, 60 k-points): 2.8 min on 16 vCPUs (AMD EPYC).", "Our DFT code, r²SCAN DFPT Γ-point phonons with their ground state (8 atoms, 60 k-points): 13 min on 16 vCPUs (AMD EPYC).", "pydefect, finite-size charge corrections, 19 runs: 2 to 3 s each on 4 vCPUs, summing to 41 s.", "Our DFT code, HSE06 single point of the perfect supercell for the step to the valence-band top (48 atoms, 1 k-point): 68 s on 16 vCPUs (Intel Xeon).", "Our DFT code, HSE06 single point with band edges for the step to the valence-band top (8 atoms, 125 k-points): 66 s on 16 vCPUs (Intel Xeon).", "Its runs, timed or not, include those on the perfect crystal, and the semilocal search for the defect's structures."]}}